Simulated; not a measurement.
{"formula": "HgCl2·H2O", "space_group": "Cmc2_1", "property": "effective masses", "method": {"name": "r²SCAN+rVV10 without spin–orbit coupling or phonons, as the bare bands' conductivity masses, averaged over each edge's carriers at 300 K", "program": "The DFT code and BoltzTraP2 26.3.1", "known_error": "In our tests against HSE06 with spin–orbit coupling, r²SCAN's mean masses were 8% off for the electrons of 12 semiconductors and 13% off for the holes of nine, which were mostly too light."}, "notes": ["A carrier's mass is the harmonic mean over directions.", "The distance to the next band is the least at one k-point, among the states within 0.1 eV of the edge.", "Spin–orbit coupling on its heavy atoms can change the masses markedly.", "Coordinates of k are in the reciprocal axes of the conventional cell.", "The remaining notes are on the crystal's structure and ground state.", "The gap in r²SCAN+rVV10 is typically 20 to 30% too narrow, by our tests."], "caution": "The crystal's structure or ground state is in some doubt; see the notes after the results.", "structure": {"cell": {"a": 8.712, "b": 6.984, "c": 7.055}, "sites": [["Hg", "4a", 0, 0.0925, 0], ["O", "4a", 0, 0.4266, 0.0498], ["H", "8b", 0.0892, 0.4547, 0.1288], ["Cl", "8b", 0.1999, -0.065, 0.7811]], "relaxed_in": "r²SCAN+rVV10", "starting_structure": "a calculated one from the Alexandria database"}, "values": {"electron_mass_mₑ": 0.49, "electron_masses_by_direction_mₑ": {"along c": 0.43, "along a": 0.46, "along b": 0.62}, "electron_density_of_states_mass_mₑ": 0.48, "effective_density_of_conduction_states_at_300_K_per_cm3": 8.5e+18, "conduction_bottom_at": "Γ", "distance_to_the_next_conduction_band_eV": 1.25, "hole_mass_mₑ": 2.4, "hole_masses_by_direction_mₑ": {"along c": 0.99, "along b": 6.3, "along a": 12}, "hole_density_of_states_mass_mₑ": 3.9, "effective_density_of_valence_states_at_300_K_per_cm3": 1.9e+20, "valence_top_at": "zone-boundary point k = (1, 0, 0)", "distance_to_the_next_valence_band_eV": 0.18}, "ground_state": {"method": "r²SCAN+rVV10", "program": "dft", "energy_above_hull_meV_per_atom": 80, "magnetic_order": "none"}, "notes_on_the_results": {"notes": ["The remaining notes are on the crystal's structure and ground state.", "The crystal's relaxation moved far from the starting structure."]}, "run_times": {"this_property": ["r²SCAN+rVV10 single point with band energies, 2 runs (12 atoms, 48 k-points): 18 s (bands at 48 k-points) and 18 s (bands at 23 k-points) on 4 vCPUs (Intel Xeon).", "r²SCAN+rVV10 single point with band energies, 4 runs (12 atoms, 48 k-points): from 9 s (bands at 239 k-points) to 47 s (bands at 320 k-points) on 16 vCPUs (Intel Xeon), summing to 88 s.", "BoltzTraP2, band interpolation and Boltzmann transport (12 atoms, 3 bands, 521 irreducible k-points): 25 s on 4 vCPUs (AMD EPYC).", "Together these used 28 vCPU-minutes."]}}